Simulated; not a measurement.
{"material": "amorphous Al₀.₉Si₀.₁O₁.₅₅ on Ge", "family": "amorphous insulators on silicon, germanium and other cubic channels", "design": {"channel": "Ge", "host": "Al", "guest": "Si", "share": 0.1, "nitrogen": 0}, "what": "one periodic stack of amorphous Al₀.₉Si₀.₁O₁.₅₅ and Ge(001), with two interfaces", "formula": "Al54Ge88O109Si6", "method": "A stack is periodic, with two abrupt interfaces on Ge(001), and has no native oxide, interlayer, hydrogen or fixed charge. The insulator has just enough extra anions to take the electrons of the faces' cut bonds. The insulator was melted and quenched between the faces by the learned potential PET-MAD, with every mass set to 25 u, under restraints that keep the channel whole, its back bonds free of anions, the anions apart and the film unpolarised. Then r²SCAN relaxed it for up to about eight steps at one k-point, with the channel's inner planes held, and lined up the two sides by the potentials at their atoms. The insulator's edges are medians over 6 cells of the glass alone, which PET-MAD quenched and r²SCAN relaxed. They are from PBE0 with 1/ε∞ of exact exchange, in one snapshot of PET-MAD's zero-point and 300 K vibrations. The channel's edges are HSE06's at r²SCAN's lattice, with the valence edge raised as spin–orbit coupling raises r²SCAN's. The code is our DFT code, but for the channel's lattice and spin–orbit shift and the glass's ε∞, which are VASP's.", "check_against_measurements": {"summary": "This method failed its check, against internal photoemission from one group on 12 channels and photoemission from seven groups on silicon. Between channels, a change in the insulator's conduction edge over the channel's valence edge was 0.68 eV off (root mean square), where 0.5 was allowed and predicting no change gives 0.70. A change of insulator was 0.69 eV off for electrons, against 0.64, and 0.87 for holes, against 0.92. Without silica, both were about twice as far off as predicting no change. Against internal photoemission, the conduction edges of insulators other than silica lay 0.5 eV too low on silicon, on average, and 0.5 eV too high on germanium. Barriers for holes were 0.7 eV too high on average, and Al₂O₃'s and HfO₂'s on silicon 0.9 to 2.3 eV too high. Nine of the alloy channels weren't compared, SiGe among them. The channel's gap, which the barrier for electrons subtracts, is unchecked, as are the density, the permittivity and the bonds.", "properties": {}}, "caveats": ["The potential feels no long-range field, and it sets where the ions near the interface end up, and so the interface's dipole. Melting eight pairs again in r²SCAN moved their mean barriers by up to 0.7 eV, and the standard errors leave that out.", "A stack has a gap if r²SCAN gives it over 0.3 eV at its one k-point. The others are averaged in, and the mean is unsound if they are the majority.", "By our own rule, a cell is partly crystallised if its cations' strongest Bragg peak is over half a perfect crystal's. Glassy ones have 0.15 to 0.4 of it, and some lie between.", "The hybrid's gaps of these glasses can miss those of real films by about 2 eV either way. Silica's is 9.9 eV against a measured 8.9 (Afanas'ev and Stesmans, 2000)."], "against_photoemission": "This very pair wasn't compared. In the check's Al₂O₃ on Ge, the insulator's conduction edge over the channel's valence edge is 0.58 eV above one group's measured value, and the barrier for holes is 0.48 eV above what follows from that group's gap of the insulator. This design may miss by another amount.", "this_stack": {"electron_barrier_ev": 3.389, "hole_barrier_ev": 3.495, "r2scan_gap_at_one_k_point_ev": 0.038}, "mean_of_all_stacks": {"electron_barrier_ev": 2.883, "hole_barrier_ev": 3.999, "percent_with_a_gap": 90.0}, "partly_crystallised": false, "strongest_bragg_peak_of_the_cations": 0.24, "mean_atom_of_the_channel_faces": {"bonds_to_insulator_anions": 1.938, "bonds_to_insulator_cations": 0.062, "bonds_along_the_face": 0.125, "share_with_under_four_bonds": 0.0}, "largest_force_left_ev_angstrom": 0.07, "quench_ps": 14.4, "structure_from_learned_potential": {"lattice_angstrom": [[11.361, 0.0, 0.0], [0.0, 11.361, 0.0], [0.0, 0.0, 32.218]], "sites_fractional": [["Ge", 0.9975, 0.9712, 0.4441], ["Ge", 0.2918, 0.279, 0.4572], ["Ge", 0.0214, 0.5548, 0.4461], ["Ge", 0.246, 0.7472, 0.449], ["Ge", 0.534, 0.9978, 0.4401], ["Ge", 0.7758, 0.2637, 0.4337], ["Ge", 0.5116, 0.4922, 0.4421], ["Ge", 0.7691, 0.778, 0.4425], ["Ge", 0.1302, 0.3839, 0.409], ["Ge", 0.3817, 0.1289, 0.4069], ["Ge", 0.1371, 0.8721, 0.3984], ["Ge", 0.3848, 0.6326, 0.4028], ["Ge", 0.6348, 0.3788, 0.3943], ["Ge", 0.8938, 0.1193, 0.3976], ["Ge", 0.6384, 0.8775, 0.3914], ["Ge", 0.8779, 0.636, 0.3968], ["Ge", 0.0116, 0.2573, 0.3567], ["Ge", 0.2573, 0.0051, 0.3566], ["Ge", 0.0059, 0.7561, 0.3527], ["Ge", 0.2545, 0.5037, 0.358], ["Ge", 0.5016, 0.2497, 0.3552], ["Ge", 0.7623, 0.0086, 0.3512], ["Ge", 0.5006, 0.7501, 0.3535], ["Ge", 0.7564, 0.5062, 0.3526], ["Ge", 0.125, 0.125, 0.3085], ["Ge", 0.375, 0.375, 0.3085], ["Ge", 0.125, 0.625, 0.3085], ["Ge", 0.375, 0.875, 0.3085], ["Ge", 0.625, 0.125, 0.3085], ["Ge", 0.875, 0.375, 0.3085], ["Ge", 0.625, 0.625, 0.3085], ["Ge", 0.875, 0.875, 0.3085], ["Ge", 0.0, 0.0, 0.2645], ["Ge", 0.25, 0.25, 0.2645], ["Ge", 0.0, 0.5, 0.2645], ["Ge", 0.25, 0.75, 0.2645], ["Ge", 0.5, 0.0, 0.2645], ["Ge", 0.75, 0.25, 0.2645], ["Ge", 0.5, 0.5, 0.2645], ["Ge", 0.75, 0.75, 0.2645], ["Ge", 0.125, 0.375, 0.2204], ["Ge", 0.375, 0.125, 0.2204], ["Ge", 0.125, 0.875, 0.2204], ["Ge", 0.375, 0.625, 0.2204], ["Ge", 0.625, 0.375, 0.2204], ["Ge", 0.875, 0.125, 0.2204], ["Ge", 0.625, 0.875, 0.2204], ["Ge", 0.875, 0.625, 0.2204], ["Ge", 0.0, 0.25, 0.1763], ["Ge", 0.25, 0.0, 0.1763], ["Ge", 0.0, 0.75, 0.1763], ["Ge", 0.25, 0.5, 0.1763], ["Ge", 0.5, 0.25, 0.1763], ["Ge", 0.75, 0.0, 0.1763], ["Ge", 0.5, 0.75, 0.1763], ["Ge", 0.75, 0.5, 0.1763], ["Ge", 0.125, 0.125, 0.1322], ["Ge", 0.375, 0.375, 0.1322], ["Ge", 0.125, 0.625, 0.1322], ["Ge", 0.375, 0.875, 0.1322], ["Ge", 0.625, 0.125, 0.1322], ["Ge", 0.875, 0.375, 0.1322], ["Ge", 0.625, 0.625, 0.1322], ["Ge", 0.875, 0.875, 0.1322], ["Ge", 0.9988, 0.0014, 0.0858], ["Ge", 0.2454, 0.2509, 0.0878], ["Ge", 0.9881, 0.513, 0.0894], ["Ge", 0.2541, 0.7494, 0.0897], ["Ge", 0.4925, 0.0008, 0.0908], ["Ge", 0.7612, 0.2439, 0.09], ["Ge", 0.5018, 0.5012, 0.0878], ["Ge", 0.7458, 0.7541, 0.0858], ["Ge", 0.1086, 0.3788, 0.0512], ["Ge", 0.3699, 0.1229, 0.0445], ["Ge", 0.1283, 0.8699, 0.0464], ["Ge", 0.3764, 0.6287, 0.045], ["Ge", 0.6351, 0.3732, 0.0498], ["Ge", 0.8703, 0.1175, 0.0385], ["Ge", 0.5948, 0.8613, 0.0461], ["Ge", 0.8722, 0.6342, 0.0386], ["Ge", 0.9756, 0.2807, 0.0028], ["Ge", 0.2648, 0.9737, 0.9994], ["Ge", 0.0363, 0.7347, 0.9967], ["Ge", 0.2263, 0.5103, 0.0102], ["Ge", 0.5492, 0.2049, 0.0157], ["Ge", 0.6826, 0.031, 0.0132], ["Ge", 0.4565, 0.7526, 0.9861], ["Ge", 0.759, 0.4807, 0.9992], ["O", 0.8078, 0.6755, 0.574], ["O", 0.7445, 0.2578, 0.8111], ["Al", 0.0392, 0.96, 0.9369], ["Al", 0.8066, 0.3192, 0.6322], ["O", 0.7242, 0.7354, 0.4959], ["O", 0.0941, 0.7299, 0.6267], ["O", 0.5798, 0.6105, 0.8777], ["O", 0.8313, 0.4737, 0.627], ["O", 0.8698, 0.3798, 0.9812], ["O", 0.8521, 0.6936, 0.7681], ["Al", 0.3399, 0.8983, 0.8322], ["O", 0.4707, 0.9281, 0.5475], ["Al", 0.7327, 0.5354, 0.5902], ["Si", 0.548, 0.2455, 0.614], ["Al", 0.8362, 0.4913, 0.87], ["O", 0.7558, 0.4784, 0.7464], ["Al", 0.9727, 0.2505, 0.5618], ["Al", 0.508, 0.5567, 0.5373], ["O", 0.9318, 0.5614, 0.4932], ["O", 0.5957, 0.9236, 0.481], ["O", 0.8353, 0.0339, 0.5174], ["O", 0.0654, 0.8441, 0.7702], ["O", 0.0749, 0.4711, 0.6234], ["Si", 0.8322, 0.7648, 0.8662], ["O", 0.4825, 0.4185, 0.9085], ["O", 0.226, 0.3411, 0.5804], ["O", 0.3028, 0.6532, 0.6493], ["O", 0.2945, 0.4368, 0.9699], ["Al", 0.5884, 0.6318, 0.9327], ["O", 0.6826, 0.5315, 0.9565], ["Si", 0.3455, 0.3336, 0.5522], ["Al", 0.8131, 0.6279, 0.5213], ["O", 0.7125, 0.7723, 0.8406], ["O", 0.1226, 0.1936, 0.6591], ["O", 0.6273, 0.5182, 0.6744], ["O", 0.6123, 0.3168, 0.7443], ["Al", 0.5666, 0.7298, 0.8386], ["Al", 0.129, 0.4586, 0.5724], ["O", 0.8349, 0.892, 0.8935], ["O", 0.3305, 0.046, 0.8513], ["O", 0.3906, 0.2541, 0.7384], ["O", 0.5051, 0.2826, 0.6606], ["O", 0.5896, 0.8786, 0.7676], ["Al", 0.4468, 0.1478, 0.8372], ["Al", 0.5763, 0.4552, 0.8669], ["O", 0.8412, 0.2559, 0.5322], ["O", 0.3188, 0.4717, 0.7933], ["Al", 0.8194, 0.7629, 0.6904], ["O", 0.141, 0.377, 0.8349], ["O", 0.1897, 0.5576, 0.7247], ["O", 0.1421, 0.202, 0.8833], ["O", 0.4469, 0.2683, 0.5798], ["O", 0.4853, 0.7134, 0.5302], ["O", 0.6411, 0.1244, 0.5473], ["O", 0.395, 0.3907, 0.4491], ["O", 0.5181, 0.1137, 0.793], ["Al", 0.675, 0.9534, 0.7329], ["O", 0.6962, 0.1836, 0.4725], ["O", 0.4435, 0.5302, 0.7219], ["Al", 0.035, 0.2704, 0.8473], ["Al", 0.8315, 0.136, 0.7881], ["O", 0.2741, 0.3873, 0.672], ["Al", 0.1939, 0.0458, 0.6753], ["Al", 0.1856, 0.1871, 0.9365], ["Si", 0.8557, 0.555, 0.7734], ["O", 0.1371, 0.644, 0.4661], ["O", 0.67, 0.0066, 0.9603], ["Al", 0.3672, 0.2655, 0.6838], ["O", 0.3436, 0.2662, 0.8279], ["O", 0.7786, 0.4841, 0.5395], ["O", 0.6784, 0.8835, 0.5696], ["O", 0.44, 0.7437, 0.7094], ["Al", 0.4545, 0.5291, 0.7771], ["O", 0.021, 0.1082, 0.5718], ["Al", 0.7925, 0.0083, 0.9304], ["Al", 0.2578, 0.3156, 0.8704], ["O", 0.9095, 0.6393, 0.6865], ["Si", 0.7506, 0.1455, 0.5179], ["Al", 0.2998, 0.3183, 0.7782], ["O", 0.555, 0.0518, 0.7077], ["O", 0.307, 0.2528, 0.5112], ["O", 0.4967, 0.6724, 0.791], ["Al", 0.896, 0.0212, 0.8584], ["Si", 0.2153, 0.6872, 0.6056], ["O", 0.5955, 0.7619, 0.9623], ["Al", 0.5768, 0.0084, 0.5735], ["O", 0.1231, 0.139, 0.8095], ["O", 0.9238, 0.36, 0.8729], ["O", 0.8505, 0.6374, 0.8888], ["Al", 0.9731, 0.997, 0.5364], ["O", 0.1598, 0.6508, 0.8292], ["Al", 0.0867, 0.4525, 0.7372], ["O", 0.5448, 0.244, 0.9647], ["Al", 0.809, 0.8234, 0.5895], ["O", 0.2768, 0.4742, 0.8819], ["O", 0.1815, 0.0346, 0.9542], ["O", 0.3256, 0.8718, 0.7757], ["Al", 0.0026, 0.1215, 0.6309], ["Al", 0.095, 0.7814, 0.8212], ["O", 0.8943, 0.8587, 0.4583], ["Al", 0.2134, 0.5154, 0.8326], ["Al", 0.5627, 0.6428, 0.6946], ["Al", 0.1672, 0.0498, 0.8515], ["O", 0.9189, 0.0226, 0.9612], ["O", 0.1312, 0.6147, 0.986], ["O", 0.4472, 0.8957, 0.6438], ["O", 0.0832, 0.9844, 0.6411], ["Al", 0.9569, 0.5245, 0.657], ["O", 0.3208, 0.2482, 0.9191], ["O", 0.6761, 0.2986, 0.606], ["O", 0.8736, 0.3621, 0.4583], ["O", 0.9388, 0.1838, 0.7488], ["O", 0.3883, 0.4616, 0.539], ["O", 0.242, 0.8869, 0.6925], ["O", 0.2916, 0.8217, 0.4929], ["O", 0.7935, 0.5067, 0.8173], ["Al", 0.6883, 0.3872, 0.7882], ["O", 0.7365, 0.1016, 0.7438], ["O", 0.9436, 0.2701, 0.6144], ["O", 0.8624, 0.8332, 0.6412], ["O", 0.7776, 0.2996, 0.6854], ["O", 0.3374, 0.114, 0.6696], ["O", 0.7125, 0.393, 0.8806], ["O", 0.5367, 0.2021, 0.8758], ["O", 0.0459, 0.812, 0.9504], ["O", 0.2869, 0.7959, 0.5862], ["Al", 0.463, 0.8031, 0.7597], ["O", 0.1861, 0.8911, 0.842], ["Al", 0.478, 0.2638, 0.9188], ["Al", 0.5959, 0.8251, 0.5241], ["O", 0.1592, 0.312, 0.7526], ["Al", 0.0124, 0.8567, 0.6241], ["O", 0.038, 0.0055, 0.8838], ["O", 0.5509, 0.0962, 0.6189], ["Al", 0.3532, 0.8014, 0.6681], ["O", 0.0207, 0.3854, 0.5401], ["O", 0.879, 0.0976, 0.6618], ["Al", 0.5409, 0.1748, 0.7457], ["O", 0.944, 0.7907, 0.8345], ["O", 0.9498, 0.8807, 0.5721], ["O", 0.3602, 0.872, 0.9745], ["O", 0.556, 0.4477, 0.8115], ["O", 0.578, 0.5241, 0.4888], ["O", 0.7941, 0.1145, 0.8906], ["O", 0.1974, 0.5927, 0.5695], ["Al", 0.36, 0.5011, 0.927], ["Al", 0.3665, 0.8156, 0.5406], ["O", 0.4296, 0.6306, 0.9452], ["O", 0.4547, 0.8231, 0.8521], ["O", 0.6664, 0.7541, 0.6916], ["O", 0.8577, 0.9831, 0.8057], ["O", 0.0616, 0.0023, 0.492], ["Al", 0.8365, 0.1654, 0.7061], ["Al", 0.0913, 0.1698, 0.7579], ["Al", 0.8828, 0.4061, 0.5103], ["Al", 0.1933, 0.9029, 0.7448], ["Al", 0.1251, 0.3493, 0.655], ["Al", 0.4722, 0.0333, 0.6621], ["O", 0.9827, 0.4946, 0.773], ["O", 0.5869, 0.5547, 0.583], ["O", 0.1561, 0.0531, 0.7305], ["O", 0.0164, 0.4075, 0.691], ["Al", 0.8962, 0.8438, 0.7767], ["O", 0.8243, 0.886, 0.7281], ["Al", 0.793, 0.2572, 0.8651], ["O", 0.9213, 0.1703, 0.8353], ["Al", 0.3056, 0.5375, 0.6921], ["Al", 0.6755, 0.4046, 0.7043], ["O", 0.0814, 0.2559, 0.9654]]}, "structure_after_r2scan": {"lattice_angstrom": [[11.361, 0.0, 0.0], [0.0, 11.361, 0.0], [0.0, 0.0, 32.218]], "sites_fractional": [["Ge", 0.9907, 0.9648, 0.4416], ["Ge", 0.2827, 0.2761, 0.4502], ["Ge", 0.0065, 0.5457, 0.4425], ["Ge", 0.2333, 0.7388, 0.4451], ["Ge", 0.555, 0.0249, 0.4429], ["Ge", 0.7602, 0.2509, 0.4282], ["Ge", 0.502, 0.488, 0.4384], ["Ge", 0.76, 0.7758, 0.4393], ["Ge", 0.1221, 0.3806, 0.4065], ["Ge", 0.3792, 0.1257, 0.4049], ["Ge", 0.1312, 0.8699, 0.3958], ["Ge", 0.3801, 0.6327, 0.4004], ["Ge", 0.6244, 0.3746, 0.391], ["Ge", 0.8911, 0.1142, 0.3955], ["Ge", 0.6335, 0.8874, 0.3918], ["Ge", 0.8666, 0.6322, 0.3947], ["Ge", 0.0085, 0.2552, 0.3554], ["Ge", 0.2558, 0.0015, 0.3553], ["Ge", 0.0001, 0.7518, 0.3521], ["Ge", 0.2509, 0.5016, 0.3572], ["Ge", 0.4946, 0.2447, 0.3533], ["Ge", 0.7603, 0.0054, 0.3498], ["Ge", 0.5001, 0.7538, 0.3535], ["Ge", 0.7521, 0.5008, 0.3511], ["Ge", 0.125, 0.125, 0.3085], ["Ge", 0.375, 0.375, 0.3085], ["Ge", 0.125, 0.625, 0.3085], ["Ge", 0.375, 0.875, 0.3085], ["Ge", 0.625, 0.125, 0.3085], ["Ge", 0.875, 0.375, 0.3085], ["Ge", 0.625, 0.625, 0.3085], ["Ge", 0.875, 0.875, 0.3085], ["Ge", 0.0, 0.0, 0.2645], ["Ge", 0.25, 0.25, 0.2645], ["Ge", 0.0, 0.5, 0.2645], ["Ge", 0.25, 0.75, 0.2645], ["Ge", 0.5, 0.0, 0.2645], ["Ge", 0.75, 0.25, 0.2645], ["Ge", 0.5, 0.5, 0.2645], ["Ge", 0.75, 0.75, 0.2645], ["Ge", 0.125, 0.375, 0.2204], ["Ge", 0.375, 0.125, 0.2204], ["Ge", 0.125, 0.875, 0.2204], ["Ge", 0.375, 0.625, 0.2204], ["Ge", 0.625, 0.375, 0.2204], ["Ge", 0.875, 0.125, 0.2204], ["Ge", 0.625, 0.875, 0.2204], ["Ge", 0.875, 0.625, 0.2204], ["Ge", 0.0, 0.25, 0.1763], ["Ge", 0.25, 0.0, 0.1763], ["Ge", 0.0, 0.75, 0.1763], ["Ge", 0.25, 0.5, 0.1763], ["Ge", 0.5, 0.25, 0.1763], ["Ge", 0.75, 0.0, 0.1763], ["Ge", 0.5, 0.75, 0.1763], ["Ge", 0.75, 0.5, 0.1763], ["Ge", 0.125, 0.125, 0.1322], ["Ge", 0.375, 0.375, 0.1322], ["Ge", 0.125, 0.625, 0.1322], ["Ge", 0.375, 0.875, 0.1322], ["Ge", 0.625, 0.125, 0.1322], ["Ge", 0.875, 0.375, 0.1322], ["Ge", 0.625, 0.625, 0.1322], ["Ge", 0.875, 0.875, 0.1322], ["Ge", 0.9957, 0.0032, 0.0856], ["Ge", 0.244, 0.2497, 0.0875], ["Ge", 0.9882, 0.5114, 0.0885], ["Ge", 0.2513, 0.7518, 0.0887], ["Ge", 0.4909, 0.9985, 0.0892], ["Ge", 0.7564, 0.2474, 0.089], ["Ge", 0.5007, 0.5023, 0.0875], ["Ge", 0.7464, 0.7518, 0.0856], ["Ge", 0.1055, 0.3745, 0.0494], ["Ge", 0.3634, 0.1187, 0.0421], ["Ge", 0.1202, 0.8681, 0.0445], ["Ge", 0.3727, 0.6275, 0.0435], ["Ge", 0.6267, 0.3711, 0.0472], ["Ge", 0.863, 0.1177, 0.0381], ["Ge", 0.5976, 0.8592, 0.0452], ["Ge", 0.8671, 0.6282, 0.0366], ["Ge", 0.9693, 0.2776, 0.0007], ["Ge", 0.2553, 0.9668, 0.9963], ["Ge", 0.0321, 0.7281, 0.9951], ["Ge", 0.2229, 0.5058, 0.0082], ["Ge", 0.541, 0.2019, 0.013], ["Ge", 0.678, 0.0299, 0.0102], ["Ge", 0.4438, 0.7417, 0.9813], ["Ge", 0.7517, 0.4755, 0.9963], ["O", 0.7847, 0.6626, 0.5695], ["O", 0.7283, 0.2418, 0.8065], ["Al", 0.0283, 0.9469, 0.9328], ["Al", 0.7803, 0.3069, 0.6281], ["O", 0.7123, 0.7265, 0.4912], ["O", 0.073, 0.7131, 0.6206], ["O", 0.5645, 0.5974, 0.8735], ["O", 0.8109, 0.4595, 0.6222], ["O", 0.8628, 0.3754, 0.9783], ["O", 0.827, 0.6776, 0.7612], ["Al", 0.3199, 0.8817, 0.8249], ["O", 0.4512, 0.9152, 0.5427], ["Al", 0.7116, 0.5233, 0.5864], ["Si", 0.5241, 0.2336, 0.6094], ["Al", 0.8195, 0.4757, 0.8648], ["O", 0.733, 0.4611, 0.7416], ["Al", 0.9443, 0.233, 0.5576], ["Al", 0.4911, 0.5463, 0.5328], ["O", 0.9157, 0.5487, 0.4894], ["O", 0.5857, 0.9154, 0.478], ["O", 0.8181, 0.015, 0.5116], ["O", 0.043, 0.8246, 0.7626], ["O", 0.0532, 0.4481, 0.619], ["Si", 0.8134, 0.7501, 0.8603], ["O", 0.4669, 0.4031, 0.9035], ["O", 0.2097, 0.326, 0.5715], ["O", 0.2811, 0.6342, 0.6439], ["O", 0.2842, 0.4284, 0.9672], ["Al", 0.5772, 0.6206, 0.9288], ["O", 0.6741, 0.5228, 0.9528], ["Si", 0.3304, 0.3232, 0.5451], ["Al", 0.7951, 0.6151, 0.5172], ["O", 0.6934, 0.7581, 0.8347], ["O", 0.0986, 0.1778, 0.6539], ["O", 0.6015, 0.4883, 0.6677], ["O", 0.5892, 0.2995, 0.7408], ["Al", 0.5478, 0.7139, 0.8332], ["Al", 0.1078, 0.439, 0.5683], ["O", 0.8184, 0.8762, 0.8878], ["O", 0.3116, 0.0275, 0.8458], ["O", 0.3663, 0.2379, 0.7348], ["O", 0.478, 0.269, 0.6552], ["O", 0.5663, 0.862, 0.76], ["Al", 0.4285, 0.1296, 0.834], ["Al", 0.5615, 0.4425, 0.8629], ["O", 0.8162, 0.2377, 0.5249], ["O", 0.3, 0.4561, 0.7888], ["Al", 0.7967, 0.7424, 0.6867], ["O", 0.1278, 0.3616, 0.8299], ["O", 0.1668, 0.542, 0.7192], ["O", 0.1268, 0.1883, 0.8792], ["O", 0.4309, 0.2576, 0.5726], ["O", 0.4692, 0.7018, 0.5238], ["O", 0.6183, 0.1052, 0.541], ["O", 0.3825, 0.3886, 0.4387], ["O", 0.4969, 0.0955, 0.789], ["Al", 0.6545, 0.9462, 0.7299], ["O", 0.6733, 0.1488, 0.4645], ["O", 0.423, 0.5104, 0.7173], ["Al", 0.0214, 0.2545, 0.8424], ["Al", 0.816, 0.121, 0.7837], ["O", 0.2517, 0.3709, 0.6676], ["Al", 0.1723, 0.0286, 0.6702], ["Al", 0.17, 0.1755, 0.9328], ["Si", 0.8323, 0.5395, 0.7684], ["O", 0.1235, 0.6349, 0.4596], ["O", 0.6594, 0.0002, 0.9577], ["Al", 0.3436, 0.2497, 0.6802], ["O", 0.3285, 0.2507, 0.8245], ["O", 0.7599, 0.4714, 0.5355], ["O", 0.6578, 0.8711, 0.5662], ["O", 0.4203, 0.7219, 0.7023], ["Al", 0.4367, 0.5101, 0.7728], ["O", 0.9965, 0.0929, 0.5679], ["Al", 0.7787, 0.9943, 0.926], ["Al", 0.2433, 0.3022, 0.8671], ["O", 0.8938, 0.6243, 0.6812], ["Si", 0.7305, 0.1233, 0.5132], ["Al", 0.2762, 0.3021, 0.7757], ["O", 0.5348, 0.0433, 0.7032], ["O", 0.3011, 0.2424, 0.503], ["O", 0.4811, 0.6537, 0.785], ["Al", 0.8807, 0.0049, 0.8538], ["Si", 0.1946, 0.6684, 0.6008], ["O", 0.582, 0.7536, 0.9571], ["Al", 0.5544, 0.9938, 0.5705], ["O", 0.1082, 0.1272, 0.8047], ["O", 0.9089, 0.3459, 0.8664], ["O", 0.8334, 0.6225, 0.8825], ["Al", 0.9548, 0.9799, 0.5332], ["O", 0.1405, 0.635, 0.8228], ["Al", 0.0649, 0.4381, 0.7334], ["O", 0.5328, 0.239, 0.9617], ["Al", 0.787, 0.809, 0.5866], ["O", 0.2609, 0.4621, 0.8782], ["O", 0.1693, 0.0238, 0.9504], ["O", 0.3063, 0.8522, 0.7684], ["Al", 0.978, 0.1047, 0.6269], ["Al", 0.0744, 0.7647, 0.8139], ["O", 0.8916, 0.8478, 0.4534], ["Al", 0.1973, 0.5016, 0.829], ["Al", 0.5404, 0.6143, 0.6886], ["Al", 0.1504, 0.0341, 0.8463], ["O", 0.9064, 0.0088, 0.9552], ["O", 0.1303, 0.6115, 0.9838], ["O", 0.4287, 0.8832, 0.6388], ["O", 0.0622, 0.9683, 0.6357], ["Al", 0.9365, 0.5068, 0.6528], ["O", 0.3052, 0.237, 0.9158], ["O", 0.653, 0.2839, 0.6006], ["O", 0.8481, 0.3519, 0.4545], ["O", 0.9214, 0.168, 0.7437], ["O", 0.3717, 0.4514, 0.5309], ["O", 0.2221, 0.87, 0.686], ["O", 0.2718, 0.8108, 0.4899], ["O", 0.7715, 0.4917, 0.8124], ["Al", 0.6683, 0.3699, 0.7843], ["O", 0.7196, 0.088, 0.74], ["O", 0.9121, 0.2502, 0.6096], ["O", 0.8413, 0.8165, 0.6376], ["O", 0.7552, 0.2807, 0.6808], ["O", 0.3145, 0.099, 0.6648], ["O", 0.6967, 0.3765, 0.8755], ["O", 0.517, 0.1776, 0.8736], ["O", 0.038, 0.8004, 0.9475], ["O", 0.2701, 0.7756, 0.5818], ["Al", 0.4434, 0.7816, 0.7529], ["O", 0.1652, 0.8771, 0.8329], ["Al", 0.4632, 0.2485, 0.9157], ["Al", 0.5781, 0.8159, 0.52], ["O", 0.1384, 0.2973, 0.7475], ["Al", 0.9906, 0.8391, 0.6206], ["O", 0.024, 0.9889, 0.8788], ["O", 0.5268, 0.0846, 0.6142], ["Al", 0.3351, 0.7849, 0.662], ["O", 0.9969, 0.3662, 0.5361], ["O", 0.8573, 0.0753, 0.6581], ["Al", 0.5136, 0.1611, 0.7425], ["O", 0.9234, 0.7732, 0.8274], ["O", 0.9279, 0.8639, 0.5682], ["O", 0.3502, 0.8645, 0.9713], ["O", 0.5373, 0.4311, 0.8079], ["O", 0.5682, 0.5123, 0.4855], ["O", 0.7784, 0.0984, 0.8853], ["O", 0.173, 0.5747, 0.5645], ["Al", 0.3468, 0.488, 0.9232], ["Al", 0.3491, 0.8014, 0.5368], ["O", 0.4182, 0.6178, 0.9412], ["O", 0.433, 0.8049, 0.8451], ["O", 0.6474, 0.7191, 0.6835], ["O", 0.841, 0.9678, 0.8005], ["O", 0.0486, 0.9943, 0.4902], ["Al", 0.8176, 0.1484, 0.7017], ["Al", 0.0732, 0.1535, 0.7529], ["Al", 0.8631, 0.3937, 0.5063], ["Al", 0.1727, 0.8843, 0.7385], ["Al", 0.1024, 0.3328, 0.6531], ["Al", 0.4508, 0.0203, 0.6582], ["O", 0.9594, 0.4794, 0.7684], ["O", 0.5661, 0.5427, 0.5787], ["O", 0.1355, 0.0356, 0.7252], ["O", 0.9929, 0.3911, 0.6875], ["Al", 0.8734, 0.8274, 0.7712], ["O", 0.7967, 0.8691, 0.723], ["Al", 0.7799, 0.2414, 0.8602], ["O", 0.9067, 0.1542, 0.8306], ["Al", 0.2845, 0.5211, 0.6878], ["Al", 0.6532, 0.3843, 0.7007], ["O", 0.068, 0.2487, 0.9611]]}, "definitions": "The barrier for holes is the channel's valence edge less the insulator's, and that for electrons is the insulator's conduction edge less the channel's. By our own rule, the glass's valence edge passes over one filled level for every 20 anions, which in oxides usually puts it 0.2 to 0.7 eV under the highest, and with nitrogen can put it further. Its conduction edge passes over up to as many empty levels that are spread over fewer than ten atoms.", "run_times": ["r²SCAN and HSE06 on the channel's crystal in our DFT code (8 atoms): 44 s on 16 vCPUs (Intel Xeon).", "melt, quench and vibrations of the glass with PET-MAD, 6 runs (125 atoms): 2,697 to 4,099 s each on 4 vCPUs (AMD EPYC).", "r²SCAN relaxation of the glass in our DFT code, 6 runs (125 atoms): 99 to 333 s each on 16 vCPUs (AMD EPYC, Intel Xeon).", "levels of the glass in our DFT code, once with HSE06 and twice with dielectric-dependent PBE0, 6 runs (125 atoms): 133 to 356 s each on 16 vCPUs (AMD EPYC, Intel Xeon).", "melt and quench of the insulator on the channel with PET-MAD, 10 runs (257 atoms): 643 to 1,427 s each on 16 vCPUs (AMD EPYC, Intel Xeon).", "r²SCAN relaxation of the stack in our DFT code, 10 runs (257 atoms): 237 to 560 s each on 16 vCPUs (AMD EPYC, Intel Xeon)."]}